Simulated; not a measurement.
{"formula": "La7Y", "space_group": "P-6m2", "property": "electric field gradients and quadrupole couplings", "method": {"name": "r²SCAN", "program": "dft", "known_error": "In our tests on 74 crystals, none a known magnet or with a U, 83 quadrupole couplings lay typically 10% from the measured ones, but small ones can be far off, and in four salts with nearly degenerate d orbitals Fe's Mössbauer splittings were mostly 1.6 to 3 times too large."}, "notes": ["The gradients are for atoms at rest. Vzz is the tensor's principal value of largest size. A coupling is the size of eQVzz/h, for the isotope's tabulated quadrupole moment Q (Stone, IAEA, INDC(NDS)-0833, 2021). A site's number counts its element's sites in the structure's order."], "caution": "Some of these results are doubtful; see the notes after them.", "structure": {"cell": {"a": 7.595, "c": 6.085}, "sites": [["La", "1a", 0, 0, 0], ["La", "3j", 0.4987, 0.5013, 0], ["La", "3k", 0.8349, 0.1651, 0.5], ["Y", "1d", "1/3", "2/3", 0.5]], "relaxed_in": "r²SCAN", "starting_structure": "a guess, made by putting other elements into another crystal's structure, and relaxing or resizing it with learned potentials"}, "values": {"sites": {"La1": {"Vzz_1e21_V_per_m2": 4.04, "asymmetry": 0.0, "Vzz_axis": "along c", "isotope": "139La", "quadrupole_coupling_size_MHz": 20.1, "highest_NQR_line_MHz": 4.31}, "La2": {"Vzz_1e21_V_per_m2": -2.9, "asymmetry": 0.6, "Vzz_axis": "at right angles to c", "isotope": "139La", "quadrupole_coupling_size_MHz": 14.4, "highest_NQR_line_MHz": 2.97}, "La3": {"Vzz_1e21_V_per_m2": -4.87, "asymmetry": 0.41, "Vzz_axis": "at right angles to c (towards a neighbouring Y)", "isotope": "139La", "quadrupole_coupling_size_MHz": 24.2, "highest_NQR_line_MHz": 5.11}, "Y": {"Vzz_1e21_V_per_m2": 0.75, "asymmetry": 0.0}}}, "ground_state": {"method": "r²SCAN", "program": "dft", "energy_above_hull_meV_per_atom": 26, "magnetic_order": "ferromagnetic", "kind_of_order_is_decided_in_this_method": false}, "notes_on_the_results": {"notes": ["At Y, a coarser mesh of k-points may change the gradient by up to a quarter, or by 0.04 × 10²¹ V/m² where it is small.", "The gradients are those of the magnetic state, whose order, uneven filling of the orbitals or slight distortion can give a site a gradient or an asymmetry that the structure's symmetry forbids. Where it makes a site's atoms differ, the largest is given. Vzz runs from +1.85 to +4.04 at La1 and from −2.90 to −1.26 at La2. An NQR line leaves out the hyperfine field of that order, which would split it.", "The remaining notes are on the crystal's structure and ground state.", "Another structure of this formula, one from Alexandria in space group Fm-3m, lies 10 meV per atom below the crystal.", "The magnetic order is undecided, since the lowest states are too close to rank with confidence. DFT often gives a metal weak moments that the real one lacks, so this one's may not be real.", "In its magnetic order, a distortion shifts atoms by up to 0.03 Å, which is averaged out in the structure that is given."]}, "run_times": {"this_property": ["r²SCAN single point with electric field gradients, 3 runs (16 atoms, spin-polarised): from 6.5 min (196 k-points) to 48 min (486 k-points) on 16 vCPUs, summing to 78 min."]}}